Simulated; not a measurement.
{"formula": "Ni2GeP", "space_group": "Pbcm", "property": "relaxed structure and formation energy", "method": {"name": "r²SCAN", "program": "dft", "known_error": "On compounds other than oxides and halides in our tests, it missed measured formation enthalpies by 0.06 eV per atom and volumes by 1.6% on average. Its competing phases and elements may have used one too. Put on one zero, their energies agreed within 0.13 meV per atom in nine of ten, but about one magnetic run in fifty ended in another state."}, "notes": ["The hull is built from a list of measured and predicted phases of these elements, in the same method. Most of those were relaxed by a learned potential and then loosely by DFT, which in a few left the potential's cell as it was.", "In our tests the cohesive energies of 22 transition metals missed by 0.4 eV per atom on average, and a compound carries its elements' errors in proportion.", "The states at the Fermi level are averaged over about 0.1 eV.", "A label such as Ni1 counts that element's sites, in the structure's order.", "The formation energy is relative to ferromagnetic fcc Ni, diamond Ge and black P (measured enthalpies usually start from red P or else from white P, which lies higher)."], "values": {"formation_energy_eV_per_atom": -0.363, "energy_above_hull_meV_per_atom": 30, "cohesive_energy_eV_per_atom": 4.51, "band_gap_eV": 0.0, "states_at_fermi_level_per_eV_per_atom": 0.48, "unenhanced_sommerfeld_coefficient_mJ_per_K2_per_mol_of_atoms": 1.14, "density_g_per_cm3": 7.08, "volume_Å3_per_atom": 12.96, "magnetic_order": "none", "dimensions_of_bonding": 3, "is_polar": false, "nearest_neighbours_Å": {"Ni–P": 2.26, "Ni–Ge": 2.42}, "neighbours": {"Ni1": "4 P (2 at 2.29 and 2 at 2.31 Å), 2 Ni at 2.47 Å and 2 Ge at 2.47 Å", "Ni2": "2 P at 2.26 Å, 4 Ge (2 at 2.42 and 2 at 2.43 Å) and 2 Ni at 2.47 Å", "Ge": "6 Ni (2 at 2.42, 2 at 2.43 and 2 at 2.47 Å)", "P": "6 Ni (2 at 2.26, 2 at 2.29 and 2 at 2.31 Å) [distorted PNi₆ trigonal prism]"}, "shortest_distances_of_other_pairs_Å": {"Ge–Ge": 3.1}, "lowest_mixture_of_other_formulas": [{"formula": "Ni2P", "space_group": "Fm-3m", "share_of_atoms": 0.75, "formation_energy_eV_per_atom": -0.524, "structure_is_from": "Alexandria"}, {"formula": "Ge", "share_of_atoms": 0.25}], "energy_above_that_mixture_meV_per_atom": 30}, "structure": {"cell": {"a": 6.982, "b": 6.023, "c": 4.932}, "sites": [["Ni", "4c", 0.1054, 0.25, 0], ["Ni", "4c", 0.6497, 0.25, 0], ["Ge", "4d", 0.3808, 0.0937, 0.25], ["P", "4d", 0.1261, 0.5735, 0.25]], "relaxed_in": "r²SCAN", "before_relaxation": {"source": "a calculated one from the Materials Project", "space_group": "Pbca", "cell": {"a": 5.01, "b": 14.077, "c": 6.005}, "sites": [["Ni", "8c", 0.0067, 0.1913, 0.2183], ["Ni", "8c", 0.0088, 0.5739, 0.7079], ["Ge", "8c", 0.2023, 0.5598, 0.0929], ["P", "8c", 0.2076, 0.1836, 0.5669]]}}, "notes_on_the_results": {"notes": ["DFT reaches this structure both by itself and after a learned potential has taken the relaxation's first steps. No distortion of lower symmetry was looked for, except any that an order of spins or orbitals brings, so the crystal may be unstable against one.", "The crystal's relaxation began in space group Pbca with 32 atoms in the primitive cell, and ended within 0.03 Å of the higher symmetry of space group Pbcm.", "Another structure of this formula, one from Alexandria in space group Pbca, lies 22 meV per atom below the crystal. That structure has a formation energy of −0.386 eV per atom and 12.8 Å³ per atom, and is listed with 32 atoms in its primitive cell. On its own mesh of k-points, that structure's gap is zero in r²SCAN. The Materials Project or the COD lists a sample in that space group.", "The Ni₂P in the mixture lies 33 meV per atom below a measured form, which is in space group P-62m (COD 1537576).", "No lower state came from starting with parallel spins."]}, "run_times": {"relaxation_and_ground_state": ["The learned potential PET-OMat, first guess at the structure, which DFT may not use (32 atoms): 8 s on 4 vCPUs (Intel Xeon).", "r²SCAN single point, 4 runs: from 17 s (16 atoms, 160 k-points, light settings) to 66 s (32 atoms, 24 k-points, spin-polarised) on 4 vCPUs (AMD EPYC), summing to 3.0 min.", "r²SCAN single point, 16 runs: from 11 s (16 atoms, 160 k-points, spin-polarised, light settings) to 76 s (64 atoms, 40 k-points, spin-polarised, light settings) on 16 vCPUs (AMD EPYC), summing to 9.0 min.", "r²SCAN relaxation, 6 runs: from 15 s (16 atoms, 180 k-points, 4 steps) to 63 s (32 atoms, 210 k-points, 6 steps) on 16 vCPUs (AMD EPYC), summing to 3.5 min.", "r²SCAN single point with band energies (16 atoms, 240 k-points, bands at 206 k-points): 19 s on 16 vCPUs (AMD EPYC).", "Together these used 3.6 vCPU-hours."]}}